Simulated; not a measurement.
{"formula": "LaRhF6", "space_group": "Fm-3m", "property": "elastic stiffness", "method": {"name": "r²SCAN, from the stresses under strains of about 1% with the atoms relaxed, at 0 K", "program": "dft", "known_error": "In our tests of r²SCAN on semiconductors and insulators without moments, the bulk modulus was typically 6% from the measured one (167 crystals), and the shear modulus 4%, mostly too high (57)."}, "notes": ["The constants are the independent ones, in Voigt's notation.", "The first three moduli are a polycrystal's, as Hill's means of Reuss's and Voigt's bounds, and they give the sound speeds and the Debye temperature. The hydrostatic bulk modulus is a single crystal's, in the limit of zero pressure. The minimum conductivity is Cahill's estimate of what vibrations alone would carry in the same solid fully disordered, at high temperature, and isn't the crystal's.", "An elastically stable crystal can still have unstable vibrations.", "The remaining notes are on the crystal's structure and ground state.", "In our tests on compounds of Rh, Ir, Pd, Pt or Au with oxygen or a halogen, the gap in r²SCAN was typically 30 to 50% narrower than HSE06's, which may itself be too wide."], "caution": "Some of these results are doubtful; see the notes after them.", "values": {"bulk_modulus_GPa": 83.5, "shear_modulus_GPa": 28.7, "young_modulus_GPa": 77.2, "poisson_ratio": 0.35, "elastically_stable": true, "elastic_constants_GPa": {"C11": 210, "C12": 20.3, "C44": 8.9}, "density_g_per_cm3": 3.73, "hydrostatic_bulk_modulus_GPa": 83.5, "bulk_modulus_bounds_GPa": [83.5, 83.5], "shear_modulus_bounds_GPa": [14.1, 43.3], "universal_anisotropy_index": 10, "bulk_over_shear_modulus": 2.91, "young_moduli_along_x_y_z_GPa": [207, 207, 207], "linear_compressibilities_along_x_y_z_per_TPa": [3.99, 3.99, 3.99], "longitudinal_sound_speed_km_per_s": 5.71, "transverse_sound_speed_km_per_s": 2.77, "mean_sound_speed_km_per_s": 3.11, "debye_temperature_K": 343, "minimum_lattice_thermal_conductivity_W_per_m_K": 0.86}, "structure": {"cell": {"a": 8.586}, "sites": [["La", "4a", 0, 0, 0], ["Rh", "4b", 0.5, 0.5, 0.5], ["F", "24e", 0.2702, 0, 0]], "relaxed_in": "r²SCAN", "starting_structure": "a calculated one from the Alexandria database"}, "ground_state": {"method": "r²SCAN", "program": "dft", "energy_above_hull_meV_per_atom": 105, "magnetic_order": "none"}, "notes_on_the_results": {"notes": ["The crystal is so anisotropic that its polycrystal's shear modulus, and what follows from that, is only a rough guide."]}, "run_times": {"this_property": ["r²SCAN relaxation in a fixed cell for the elastic constants, 2 runs (8 atoms, 5×5×5 k-mesh, 3 steps): 22 to 23 s each on 4 vCPUs (Intel Xeon)."]}}